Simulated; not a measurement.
{"formula": "Hf6Co5Ni", "space_group": "Immm", "property": "relaxed structure and formation energy", "method": {"name": "r²SCAN", "program": "dft", "known_error": "On magnetic metals in our tests, it missed measured formation enthalpies by 0.08 eV per atom and volumes by 2% on average. Its competing phases and elements may have used any of our builds. Put on one zero, their energies agreed within 0.13 meV per atom in nine of ten, but about one magnetic run in fifty ended in another state."}, "notes": ["A learned potential took the relaxation's first steps, and DFT finished it. No distortion of lower symmetry was looked for, except any that an order of spins or orbitals brings, so the crystal may be unstable against one.", "The values with spin–orbit coupling rest on a further run, with no atom moved and the spins started along c. All the others leave it out.", "The hull is built from a list of measured and predicted phases of these elements, in the same method. Most of those were relaxed by a learned potential and then loosely by DFT, which in a few left the potential's cell as it was.", "In our tests the cohesive energies of 22 transition metals missed by 0.4 eV per atom on average, and a compound carries its elements' errors in proportion.", "The states at the Fermi level are averaged over about 0.1 eV.", "A label such as Hf1 counts that element's sites, in the structure's order.", "The formation energy is relative to hcp Hf, ferromagnetic fcc Co (lower in r²SCAN than its usual form) and ferromagnetic fcc Ni.", "Our list of phases has no other structure of this formula, so none was compared.", "r²SCAN puts the magnetic metals Cr, Fe and Co too low in energy beside many of their compounds, so one that has been made can seem unstable, most of all where that element is among its competing phases. In our tests, the formation energies of CoSb, Co₂P, Zr₂Co, HfCo₂, FeGe, FeSi and Cr₃Si lay about 0.1 to 0.2 eV per atom above measured ones, but those of Pt's alloys with Cr or Fe (CrPt₃, FePt, FePt₃ and Fe₃Pt) lay about as far below.", "r²SCAN can give a metal moments that are too large, or that the real one lacks, and can choose the wrong order."], "structure": {"cell": {"a": 4.483, "b": 6.327, "c": 13.452}, "sites": [["Hf", "4g", 0, 0.2504, 0], ["Hf", "8l", 0, 0.2494, 0.3335], ["Co", "2b", 0, 0.5, 0.5], ["Co", "4i", 0, 0, 0.1656], ["Co", "4j", 0.5, 0, 0.3332], ["Ni", "2c", 0.5, 0.5, 0]], "relaxed_in": "r²SCAN", "before_relaxation": {"source": "a calculated one from the Alexandria database", "space_group": "Immm", "cell": {"a": 4.449, "b": 6.353, "c": 13.376}, "sites": [["Hf", "4g", 0, 0.2497, 0], ["Hf", "8l", 0, 0.2499, 0.3328], ["Co", "2b", 0, 0.5, 0.5], ["Co", "4i", 0, 0, 0.1652], ["Co", "4j", 0.5, 0, 0.3308], ["Ni", "2c", 0.5, 0.5, 0]]}}, "values": {"formation_energy_eV_per_atom": -0.393, "energy_above_hull_meV_per_atom": 34, "cohesive_energy_eV_per_atom": 5.93, "band_gap_eV": 0.0, "states_at_fermi_level_per_eV_per_atom": 0.52, "unenhanced_sommerfeld_coefficient_mJ_per_K2_per_mol_of_atoms": 1.23, "density_g_per_cm3": 12.4, "volume_Å3_per_atom": 15.9, "magnetic_order": "ferrimagnetic", "kind_of_order_is_decided_in_this_method": true, "net_moment_μB_per_formula_unit": 3.96, "formation_energy_with_spin_orbit_eV_per_atom": -0.403, "band_gap_with_spin_orbit_eV": 0.0, "states_at_fermi_level_with_spin_orbit_per_eV_per_atom": 0.52, "dimensions_of_bonding": 3, "is_polar": false, "nearest_neighbours_Å": {"Hf–Co": 2.73, "Hf–Ni": 2.74}, "neighbours": {"Hf1": "6 Co (2 at 2.73 and 4 at 2.74 Å), 2 Ni at 2.74 Å and 6 Hf (1 at 3.16 and 5 at 3.17 Å)", "Hf2": "1 Ni at 2.74 Å, 7 Co (3 at 2.74 and 4 at 2.75 Å) and 6 Hf (1 at 3.16 and 5 at 3.17 Å)", "Co1": "8 Hf at 2.74 Å, 4 Co at 3.16 Å and 2 Ni at 3.16 Å", "Co2": "8 Hf (2 at 2.73 and 6 at 2.75 Å) and 6 Co (4 at 3.16 and 2 at 3.18 Å)", "Co3": "8 Hf (6 at 2.74 and 2 at 2.75 Å), 4 Co (2 at 3.16 and 2 at 3.18 Å) and 2 Ni at 3.17 Å", "Ni": "8 Hf at 2.74 Å and 6 Co (2 at 3.16 and 4 at 3.17 Å)"}, "lowest_mixture_of_other_formulas": [{"formula": "HfCo", "space_group": "Pm-3m", "share_of_atoms": 0.833, "formation_energy_eV_per_atom": -0.412, "structure_is_from": "the Materials Project"}, {"formula": "HfNi", "space_group": "Cmcm", "share_of_atoms": 0.167, "formation_energy_eV_per_atom": -0.5, "structure_is_from": "the Materials Project"}], "energy_above_that_mixture_meV_per_atom": 34}, "run_times": {"relaxation_and_ground_state": ["The learned potential PET-OMat, first guess at the structure, which DFT may not use (12 atoms): 9 s on 4 vCPUs (Intel Xeon).", "r²SCAN single point (12 atoms, 48 k-points, spin-polarised): 1.8 min on 4 vCPUs (Intel Xeon).", "r²SCAN single point (12 atoms, 240 k-points, spin-polarised, light settings): 2.1 min on 16 vCPUs (Intel Xeon).", "r²SCAN relaxation, 6 runs (spin-polarised): from 44 s (12 atoms, 192 k-points, 5 steps) to 5.9 min (48 atoms, 48 k-points, 5 steps) on 16 vCPUs (Intel Xeon), summing to 14 min.", "r²SCAN single point (12 atoms, 240 k-points, light settings): 29 s on 4 vCPUs (Intel Xeon).", "r²SCAN single point, 27 runs (spin-polarised): from 9 s (12 atoms, 240 k-points, light settings) to 5.7 min (48 atoms, 144 k-points) on 16 vCPUs, summing to 27 min.", "r²SCAN single point with band energies (12 atoms, 576 k-points, bands at 220 k-points, spin-polarised): 66 s on 16 vCPUs (AMD EPYC).", "r²SCAN single point with density of states (12 atoms, 135 k-points, 1,080-point k-mesh for the density of states, spin-polarised): 30 s on 16 vCPUs (Intel Xeon).", "r²SCAN+SOC single point with density of states (12 atoms, 135 k-points, 1,080-point k-mesh for the density of states): 99 s on 16 vCPUs (Intel Xeon).", "Together these used 13 vCPU-hours."]}}